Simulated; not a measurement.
{"formula": "SnTe0.233As0.767", "space_group": "Fm-3m", "property": "random alloy", "of": {"alloy": "SnTe1-xAsx", "x": 0.767}, "method": {"name": "r²SCAN+rVV10 on a special quasirandom cell of 60 atoms, at 0 K and without the entropy of mixing", "program": "The DFT code, and icet 4.0 for the arrangement", "known_error": "We have no test on such alloys, and in our tests on eight alloys of two metals, the mixing energy missed the measured or fitted one by 17 meV per atom on average, and by 48 in Cu–Au."}, "notes": ["Neither end member was found to have moments, and the cell was calculated without spin.", "The distances are means over each shared site's 6 nearest atoms in the structure that is given, and leave out any bond that the cell has formed since.", "The formation energy is relative to grey Sn, grey As and trigonal Te.", "Our list of phases has no other structure of this formula, so none was compared."], "caution": "Some of these results are doubtful; see the notes after them.", "values": {"mixing_energy_meV_per_atom": 30.8, "interaction_parameter_eV_per_shared_site": 0.345, "formation_energy_eV_per_atom": -0.104, "density_g_per_cm3": 6.59, "volume_Å3_per_atom": 25.94, "volume_above_vegards_law_percent": 3.3, "mean_lengths_of_the_given_structures_bonds_Å": {"Sn–Te": 3.1, "Sn–As": 2.95}}, "structure": {"cell": {"a": 5.93}, "sites": [["Sn", "4a", 0, 0, 0], [{"Te": 0.233, "As": 0.767}, "4b", 0.5, 0.5, 0.5]], "relaxed_in": "r²SCAN+rVV10", "starting_structure": "one between the relaxed SnTe and SnAs, both begun in the structure of SnTe, which is a measured one from the Crystallography Open Database"}, "ground_state": {"method": "r²SCAN+rVV10", "program": "dft", "energy_above_hull_meV_per_atom": 35}, "notes_on_the_results": {"notes": ["The cell didn't keep the structure that is given, since the atoms of one kind of site moved 0.17 Å together and it was strained by 5%, so its values are those of a distorted form.", "Among measured and predicted phases the hull is of SnAs (I4mm) and SnTe (Fm-3m), and lies 4 meV per atom below the end members in this structure, from which the mixing energy is taken.", "The mixing energy takes the end members on their usual meshes, and would be 33.2 meV per atom with them on the cell's own k-points. In our tests on small cells of metals, the k-points left errors of up to 4 meV per atom in the mixing energy.", "The structure is the supercell's average, in SnTe's symmetry, and the atoms lie up to 0.38 Å from its sites. A learned potential took the relaxation's first steps, and DFT finished it."]}, "run_times": {"this_property": ["r²SCAN+rVV10 single point, 7 runs (2 atoms): from 2 s (11×11×11 k-mesh, light settings) to 14 s (1,920 k-points) on 4 vCPUs, summing to 40 s.", "r²SCAN+rVV10 single point (60 atoms, 4×4×4 k-mesh): 11 min on 16 vCPUs (AMD EPYC).", "r²SCAN+rVV10 relaxation, 3 runs (2 atoms): from 6 s (12×12×12 k-mesh, 5 steps) to 16 s (17×17×17 k-mesh, 4 steps) on 4 vCPUs, summing to 30 s.", "r²SCAN+rVV10 relaxation (60 atoms, 3×3×3 k-mesh, 7 steps): 46 min on 16 vCPUs (Intel Xeon).", "r²SCAN+rVV10 single point with band energies, 4 runs (2 atoms): from 2 s (7×7×7 k-mesh, bands at 11 k-points) to 21 s (7×7×7 k-mesh, bands at 377 k-points) on 4 vCPUs, summing to 38 s.", "r²SCAN+rVV10 single point with density of states (2 atoms, 13×13×13 k-mesh): 4 s on 4 vCPUs (Intel Xeon).", "r²SCAN+rVV10+SOC single point with density of states (2 atoms, 13×13×13 k-mesh): 10 s on 16 vCPUs (Intel Xeon).", "r²SCAN+rVV10+SOC single point with band energies (2 atoms, 13×13×13 k-mesh, bands at 9 k-points): 14 s on 4 vCPUs (Intel Xeon).", "r²SCAN+rVV10+SOC single point with band energies (2 atoms, 13×13×13 k-mesh, with a search for the band edges over many further k-points): 34 s on 16 vCPUs (Intel Xeon).", "The learned potential PET-MAD, first guess at the structure, which DFT may not use (2 atoms): 10 s on 4 vCPUs (Intel Xeon).", "The learned potential PET-MAD, relaxations of the shaken end members, with the choice of their supercell (60 atoms): 33 s on 4 vCPUs (AMD EPYC).", "icet and the learned potential PET-MAD, search for a special quasirandom structure, and its relaxation to start DFT from (60 atoms): 44 s on 4 vCPUs (AMD EPYC).", "Together these used 16 vCPU-hours.", "Of these, the runs added for a random alloy's supercell (methods run: r²SCAN+rVV10, a learned potential) used 16 vCPU-hours.", "A calculation may also rest on runs that weren't added for it.", "Its runs, timed or not, include those on its pure end members."]}}